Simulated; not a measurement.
{"material": "monolayer PbI₂ on NbC(100)", "family": "contacts to monolayer semiconductors", "design": {"channel": "PbI2", "contact": "NbC", "face": null}, "system": "monolayer PbI₂ on NbC(100)", "channel": "PbI₂", "contact": "NbC", "contact_structure": "rock salt", "contact_face": "(100)", "method": "One unstrained sheet on a slab of the contact, relaxed in r²SCAN+rVV10 by our DFT code, with 0.1 eV of Gaussian smearing, from a structure that the learned potential PET-MAD had chosen and relaxed. The Fermi level and the electrostatic potential are from r²SCAN+rVV10 single points in our DFT code. The work of separation is from r²SCAN+rVV10 single points on the whole and its two parts, in our DFT code. The free sheet's HSE06 band edges, from our DFT code, with spin–orbit shifts from HSE06 runs with and without the coupling in our DFT code, are placed by the electrostatic potential at the sheet's innermost atoms. The values are the cells' weighted mean. The check against measurements used spin–orbit shifts from r²SCAN+rVV10 in VASP, and wasn't repeated with the shifts that are used here.", "check_against_measurements": {"summary": "Against published spectra of 18 monolayers on clean conductors (such as those of Bruix et al.), hole barriers were 0.20 eV off (root mean square, and 0.64 at worst), and the change from one channel to another 0.13 eV off, while three monolayer transistors' electron barriers (Xing et al. and Liu et al.) were 0.16 to 0.63 eV under the calculated ones. The change from one contact to another is much less sure: in those spectra it was 0.23 eV off, no better than predicting no change (0.20), and in devices, mostly of thicker flakes that were calculated as one sheet, it was 0.34 eV off against 0.42, a gain that rests on one laboratory's series, with only 5 of 14 large calculated changes measured at half their size or more. One more measured contact gave no result, as its relaxation didn't settle. A later comparison, with one spectrum each of MoSSe, WSSe, PtTe₂, phosphorene, arsenene and PbI₂ (such as that of Sakano et al.), was worse: their hole barriers were 0.38 eV off (0.73 for phosphorene), and a change of channel 0.41 eV, against 0.73 for predicting none. Beyond those, only the dichalcogenides of Mo and W, PtSe₂, InSe and GaSe were compared. The other properties, the metallic compounds and most of the other contacts weren't.", "properties": {"electron barrier": {"bar": "missed, with an error of 0.23 eV in a change of contact in spectra, against 0.20 for predicting no change, though it met the bar in devices and, over all the spectra, for a change of channel", "least_change_taken_as_resolved": "0.45 eV"}, "hole barrier": {"bar": "missed, with an error of 0.23 eV in a change of contact in spectra, against 0.20 for predicting no change, though it met the bar in devices and, over all the spectra, for a change of channel", "least_change_taken_as_resolved": "0.45 eV"}}, "failed": {"a barrier's change between two contacts, against spectra": "an error in a change of 0.23 eV, against a bar of 0.40 and 0.20 for predicting no change, though it beat that against devices"}}, "limits": "This is an ideal, clean and static contact to an undoped sheet, unlike a metal that is evaporated straight onto one. The free sheet's edges are moved rigidly, which leaves out the contact's screening of the gap and the mixing of their states. Barriers read from transistors can be far lower. Only pure Fe, Co and Ni have spin, and no charge density wave is looked for, though a contact's free top layer can relax into one. The sheet can shift one thin slab's work function by up to about 0.3 eV.", "caution": "Some of these results are doubtful; see the notes after them.", "definitions": "The electron barrier is the sheet's conduction edge less the Fermi level, and the hole barrier the Fermi level less its valence edge. The spacing is between the two facing planes of atoms. The work of separation parts the two without letting either relax.", "free_sheet": {"structure": "1T", "lattice_A": [4.556, 4.556], "ionisation_energy_eV": 6.732, "electron_affinity_eV": 4.278}, "values": {"electron_barrier_eV": -0.574, "hole_barrier_eV": 3.028, "work_function_of_slab_underside_eV": 3.657, "vacuum_level_change_on_adding_sheet_eV": 0.002, "rigid_work_of_separation_J_per_m2": 0.351, "spacing_between_outer_planes_A": 3.353}, "cells": [{"contact_thickness": "4 planes", "contact_strains": [0.0181, -0.0203], "area_A2": 89.87, "weight": 0.5, "values": {"electron_barrier_eV": -0.59, "hole_barrier_eV": 3.044, "work_function_of_slab_underside_eV": 3.611, "vacuum_level_change_on_adding_sheet_eV": 0.029, "rigid_work_of_separation_J_per_m2": 0.344, "spacing_between_outer_planes_A": 3.378}, "largest_force_eV_per_A": 0.012, "structure_from_learned_potential": {"cell_A": [[4.556, 0.0, 0.0], [-2.278, 19.727, 0.0], [0.0, 0.0, 28.183]], "symbols": ["I", "Pb", "I", "I", "Pb", "I", "I", "Pb", "I", "I", "Pb", "I", "I", "Pb", "I", "Nb", "Nb", "Nb", "Nb", "Nb", "Nb", "Nb", "Nb", "Nb", "C", "C", "C", "C", "C", "C", "C", "C", "C", "Nb", "Nb", "Nb", "Nb", "Nb", "Nb", "Nb", "Nb", "Nb", "C", "C", "C", "C", "C", "C", "C", "C", "C", "Nb", "Nb", "Nb", "Nb", "Nb", "Nb", "Nb", "Nb", "Nb", "C", "C", "C", "C", "C", "C", "C", "C", "C", "Nb", "Nb", "Nb", "Nb", "Nb", "Nb", "Nb", "Nb", "Nb", "C", "C", "C", "C", "C", "C", "C", "C", "C"], "positions_A": [[2.291, 3.374, 21.152], [2.279, 5.991, 19.235], [4.563, 4.715, 17.216], [4.56, 7.299, 21.121], [4.551, 9.96, 19.311], [6.83, 8.64, 17.415], [2.275, 11.277, 21.183], [2.276, 13.842, 19.178], [4.559, 12.544, 17.213], [4.558, 15.271, 20.982], [4.572, 17.831, 19.042], [6.855, 16.342, 17.18], [2.3, 19.097, 20.934], [2.289, 21.851, 19.224], [4.57, 20.643, 17.266], [2.276, 2.186, 13.652], [-0.001, -0.0, 13.645], [2.277, 6.577, 13.648], [-0.002, 4.385, 13.666], [2.276, 10.957, 13.647], [-0.001, 8.766, 13.643], [2.275, 15.347, 13.656], [-0.003, 13.148, 13.663], [-0.001, 17.534, 13.643], [0.0, 19.719, 13.855], [2.277, 17.542, 13.857], [2.279, 4.382, 13.877], [0.002, 2.186, 13.888], [2.277, 8.768, 13.854], [0.001, 6.582, 13.877], [2.278, 13.151, 13.88], [-0.001, 10.95, 13.871], [0.001, 15.344, 13.884], [0.0, 2.192, 11.502], [2.278, 0.0, 11.502], [0.0, 6.576, 11.502], [2.278, 4.384, 11.502], [0.0, 10.959, 11.502], [2.278, 8.768, 11.502], [0.0, 15.343, 11.502], [2.278, 13.151, 11.502], [2.278, 17.535, 11.502], [0.0, 0.0, 11.59], [0.0, 17.535, 11.59], [0.0, 4.384, 11.59], [2.278, 2.192, 11.59], [0.0, 8.768, 11.59], [2.278, 6.576, 11.59], [0.0, 13.151, 11.59], [2.278, 10.959, 11.59], [2.278, 15.343, 11.59], [2.278, 2.192, 9.375], [0.0, 0.0, 9.375], [2.278, 6.576, 9.375], [0.0, 4.384, 9.375], [2.278, 10.959, 9.375], [0.0, 8.768, 9.375], [2.278, 15.343, 9.375], [0.0, 13.151, 9.375], [0.0, 17.535, 9.375], [2.278, 0.0, 9.268], [2.278, 17.535, 9.268], [2.278, 4.384, 9.268], [0.0, 2.192, 9.268], [2.278, 8.768, 9.268], [0.0, 6.576, 9.268], [2.278, 13.151, 9.268], [0.0, 10.959, 9.268], [0.0, 15.343, 9.268], [0.0, 2.192, 7.212], [0.0, 19.727, 7.212], [0.0, 6.576, 7.212], [2.278, 4.384, 7.212], [0.0, 10.959, 7.212], [2.278, 8.768, 7.212], [0.0, 15.343, 7.212], [2.278, 13.151, 7.212], [2.278, 17.535, 7.212], [-2.278, 19.727, 7.0], [0.0, 17.535, 7.0], [0.0, 4.384, 7.0], [2.278, 2.192, 7.0], [0.0, 8.768, 7.0], [2.278, 6.576, 7.0], [0.0, 13.151, 7.0], [2.278, 10.959, 7.0], [2.278, 15.343, 7.0]]}, "structure_after_dft": {"cell_A": [[4.556, 0.0, 0.0], [-2.278, 19.727, 0.0], [0.0, 0.0, 28.183]], "symbols": ["I", "Pb", "I", "I", "Pb", "I", "I", "Pb", "I", "I", "Pb", "I", "I", "Pb", "I", "Nb", "Nb", "Nb", "Nb", "Nb", "Nb", "Nb", "Nb", "Nb", "C", "C", "C", "C", "C", "C", "C", "C", "C", "Nb", "Nb", "Nb", "Nb", "Nb", "Nb", "Nb", "Nb", "Nb", "C", "C", "C", "C", "C", "C", "C", "C", "C", "Nb", "Nb", "Nb", "Nb", "Nb", "Nb", "Nb", "Nb", "Nb", "C", "C", "C", "C", "C", "C", "C", "C", "C", "Nb", "Nb", "Nb", "Nb", "Nb", "Nb", "Nb", "Nb", "Nb", "C", "C", "C", "C", "C", "C", "C", "C", "C"], "positions_A": [[2.284, 3.401, 20.976], [2.284, 5.978, 19.022], [4.561, 4.655, 17.081], [4.561, 7.29, 20.904], [4.562, 9.956, 19.121], [6.84, 8.645, 17.231], [2.285, 11.249, 21.003], [2.283, 13.862, 19.048], [4.561, 12.598, 17.111], [4.561, 15.256, 20.885], [4.562, 17.813, 18.958], [6.839, 16.379, 17.092], [2.284, 19.091, 20.843], [2.284, 21.815, 19.087], [4.563, 20.583, 17.168], [2.278, 2.187, 13.687], [-0.0, -0.001, 13.675], [2.278, 6.579, 13.677], [-0.0, 4.385, 13.701], [2.278, 10.956, 13.676], [0.0, 8.768, 13.676], [2.278, 15.348, 13.691], [-0.0, 13.148, 13.699], [-0.0, 17.537, 13.674], [-0.0, 19.72, 13.817], [2.278, 17.544, 13.82], [2.278, 4.384, 13.842], [0.0, 2.188, 13.847], [2.278, 8.768, 13.812], [-0.0, 6.582, 13.842], [2.278, 13.15, 13.844], [-0.0, 10.952, 13.836], [-0.0, 15.346, 13.847], [0.0, 2.192, 11.516], [2.278, 0.0, 11.516], [0.0, 6.576, 11.516], [2.278, 4.384, 11.516], [0.0, 10.959, 11.516], [2.278, 8.768, 11.516], [0.0, 15.343, 11.516], [2.278, 13.151, 11.516], [2.278, 17.535, 11.516], [0.0, 0.0, 11.636], [0.0, 17.535, 11.636], [0.0, 4.384, 11.636], [2.278, 2.192, 11.636], [0.0, 8.768, 11.636], [2.278, 6.576, 11.636], [0.0, 13.151, 11.636], [2.278, 10.959, 11.636], [2.278, 15.343, 11.636], [2.278, 2.192, 9.415], [0.0, 0.0, 9.415], [2.278, 6.576, 9.415], [0.0, 4.384, 9.415], [2.278, 10.959, 9.415], [0.0, 8.768, 9.415], [2.278, 15.343, 9.415], [0.0, 13.151, 9.415], [0.0, 17.535, 9.415], [2.278, 0.0, 9.283], [2.278, 17.535, 9.283], [2.278, 4.384, 9.283], [0.0, 2.192, 9.283], [2.278, 8.768, 9.283], [0.0, 6.576, 9.283], [2.278, 13.151, 9.283], [0.0, 10.959, 9.283], [0.0, 15.343, 9.283], [0.0, 2.192, 7.243], [0.0, 19.727, 7.243], [0.0, 6.576, 7.243], [2.278, 4.384, 7.243], [0.0, 10.959, 7.243], [2.278, 8.768, 7.243], [0.0, 15.343, 7.243], [2.278, 13.151, 7.243], [2.278, 17.535, 7.243], [-2.278, 19.727, 7.073], [0.0, 17.535, 7.073], [0.0, 4.384, 7.073], [2.278, 2.192, 7.073], [0.0, 8.768, 7.073], [2.278, 6.576, 7.073], [0.0, 13.151, 7.073], [2.278, 10.959, 7.073], [2.278, 15.343, 7.073]]}}, {"contact_thickness": "5 planes", "contact_strains": [0.0181, -0.0203], "area_A2": 89.87, "weight": 0.5, "values": {"electron_barrier_eV": -0.557, "hole_barrier_eV": 3.011, "work_function_of_slab_underside_eV": 3.703, "vacuum_level_change_on_adding_sheet_eV": -0.025, "rigid_work_of_separation_J_per_m2": 0.358, "spacing_between_outer_planes_A": 3.329}, "largest_force_eV_per_A": 0.005, "structure_from_learned_potential": {"cell_A": [[4.556, 0.0, 0.0], [-2.278, 19.727, 0.0], [0.0, 0.0, 30.433]], "symbols": ["I", "Pb", "I", "I", "Pb", "I", "I", "Pb", "I", "I", "Pb", "I", "I", "Pb", "I", "Nb", "Nb", "Nb", "Nb", "Nb", "Nb", "Nb", "Nb", "Nb", "C", "C", "C", "C", "C", "C", "C", "C", "C", "Nb", "Nb", "Nb", "Nb", "Nb", "Nb", "Nb", "Nb", "Nb", "C", "C", "C", "C", "C", "C", "C", "C", "C", "Nb", "Nb", "Nb", "Nb", "Nb", "Nb", "Nb", "Nb", "Nb", "C", "C", "C", "C", "C", "C", "C", "C", "C", "Nb", "Nb", "Nb", "Nb", "Nb", "Nb", "Nb", "Nb", "Nb", "C", "C", "C", "C", "C", "C", "C", "C", "C", "Nb", "Nb", "Nb", "Nb", "Nb", "Nb", "Nb", "Nb", "Nb", "C", "C", "C", "C", "C", "C", "C", "C", "C"], "positions_A": [[2.286, 3.376, 23.406], [2.276, 5.99, 21.487], [4.56, 4.72, 19.466], [4.556, 7.302, 23.37], [4.55, 9.962, 21.559], [6.832, 8.637, 19.668], [2.275, 11.277, 23.433], [2.274, 13.835, 21.426], [4.554, 12.541, 19.458], [4.556, 15.275, 23.218], [4.567, 17.833, 21.275], [6.85, 16.329, 19.419], [2.294, 19.091, 23.174], [2.285, 21.856, 21.48], [4.566, 20.66, 19.515], [2.276, 2.185, 15.906], [-0.002, -0.0, 15.896], [2.276, 6.576, 15.9], [-0.003, 4.384, 15.919], [2.276, 10.956, 15.899], [-0.002, 8.765, 15.895], [2.275, 15.347, 15.909], [-0.003, 13.147, 15.916], [-0.001, 17.534, 15.894], [-0.0, 19.719, 16.108], [2.277, 17.542, 16.11], [2.279, 4.382, 16.131], [0.001, 2.186, 16.141], [2.277, 8.767, 16.107], [-0.0, 6.581, 16.13], [2.279, 13.15, 16.133], [-0.0, 10.949, 16.124], [0.001, 15.344, 16.137], [0.0, 2.192, 13.775], [2.278, 0.0, 13.775], [0.0, 6.576, 13.775], [2.278, 4.384, 13.775], [0.0, 10.959, 13.775], [2.278, 8.768, 13.775], [0.0, 15.343, 13.775], [2.278, 13.151, 13.775], [2.278, 17.535, 13.775], [0.0, 0.0, 13.826], [0.0, 17.535, 13.826], [0.0, 4.384, 13.826], [2.278, 2.192, 13.826], [0.0, 8.768, 13.826], [2.278, 6.576, 13.826], [0.0, 13.151, 13.826], [2.278, 10.959, 13.826], [2.278, 15.343, 13.826], [2.278, 2.192, 11.568], [0.0, 0.0, 11.568], [2.278, 6.576, 11.568], [0.0, 4.384, 11.568], [2.278, 10.959, 11.568], [0.0, 8.768, 11.568], [2.278, 15.343, 11.568], [0.0, 13.151, 11.568], [0.0, 17.535, 11.568], [2.278, 0.0, 11.556], [2.278, 17.535, 11.556], [2.278, 4.384, 11.556], [0.0, 2.192, 11.556], [2.278, 8.768, 11.556], [0.0, 6.576, 11.556], [2.278, 13.151, 11.556], [0.0, 10.959, 11.556], [0.0, 15.343, 11.556], [0.0, 2.192, 9.345], [0.0, 19.727, 9.345], [0.0, 6.576, 9.345], [2.278, 4.384, 9.345], [0.0, 10.959, 9.345], [2.278, 8.768, 9.345], [0.0, 15.343, 9.345], [2.278, 13.151, 9.345], [2.278, 17.535, 9.345], [-2.278, 19.727, 9.292], [0.0, 17.535, 9.292], [0.0, 4.384, 9.292], [2.278, 2.192, 9.292], [0.0, 8.768, 9.292], [2.278, 6.576, 9.292], [0.0, 13.151, 9.292], [2.278, 10.959, 9.292], [2.278, 15.343, 9.292], [2.278, 2.192, 7.216], [0.0, 0.0, 7.216], [2.278, 6.576, 7.216], [0.0, 4.384, 7.216], [2.278, 10.959, 7.216], [0.0, 8.768, 7.216], [2.278, 15.343, 7.216], [0.0, 13.151, 7.216], [0.0, 17.535, 7.216], [2.278, 0.0, 7.0], [2.278, 17.535, 7.0], [2.278, 4.384, 7.0], [0.0, 2.192, 7.0], [2.278, 8.768, 7.0], [0.0, 6.576, 7.0], [2.278, 13.151, 7.0], [0.0, 10.959, 7.0], [0.0, 15.343, 7.0]]}, "structure_after_dft": {"cell_A": [[4.556, 0.0, 0.0], [-2.278, 19.727, 0.0], [0.0, 0.0, 30.433]], "symbols": ["I", "Pb", "I", "I", "Pb", "I", "I", "Pb", "I", "I", "Pb", "I", "I", "Pb", "I", "Nb", "Nb", "Nb", "Nb", "Nb", "Nb", "Nb", "Nb", "Nb", "C", "C", "C", "C", "C", "C", "C", "C", "C", "Nb", "Nb", "Nb", "Nb", "Nb", "Nb", "Nb", "Nb", "Nb", "C", "C", "C", "C", "C", "C", "C", "C", "C", "Nb", "Nb", "Nb", "Nb", "Nb", "Nb", "Nb", "Nb", "Nb", "C", "C", "C", "C", "C", "C", "C", "C", "C", "Nb", "Nb", "Nb", "Nb", "Nb", "Nb", "Nb", "Nb", "Nb", "C", "C", "C", "C", "C", "C", "C", "C", "C", "Nb", "Nb", "Nb", "Nb", "Nb", "Nb", "Nb", "Nb", "Nb", "C", "C", "C", "C", "C", "C", "C", "C", "C"], "positions_A": [[2.283, 3.406, 23.214], [2.281, 5.976, 21.249], [4.558, 4.655, 19.305], [4.559, 7.291, 23.129], [4.56, 9.96, 21.349], [6.838, 8.645, 19.467], [2.282, 11.246, 23.238], [2.28, 13.861, 21.274], [4.558, 12.608, 19.335], [4.558, 15.265, 23.11], [4.558, 17.81, 21.173], [6.837, 16.364, 19.315], [2.281, 19.083, 23.059], [2.282, 21.823, 21.316], [4.56, 20.602, 19.398], [2.278, 2.185, 15.96], [0.0, 0.0, 15.946], [2.278, 6.579, 15.949], [0.0, 4.386, 15.978], [2.278, 10.957, 15.947], [0.0, 8.768, 15.948], [2.278, 15.35, 15.966], [0.0, 13.147, 15.976], [0.0, 17.536, 15.944], [0.0, 19.719, 16.093], [2.278, 17.546, 16.099], [2.278, 4.385, 16.118], [0.0, 2.186, 16.128], [2.278, 8.769, 16.088], [0.0, 6.584, 16.124], [2.278, 13.15, 16.121], [0.0, 10.949, 16.116], [0.0, 15.348, 16.126], [0.0, 2.192, 13.837], [2.278, 0.0, 13.837], [0.0, 6.576, 13.837], [2.278, 4.384, 13.837], [0.0, 10.959, 13.837], [2.278, 8.768, 13.837], [0.0, 15.343, 13.837], [2.278, 13.151, 13.837], [2.278, 17.535, 13.837], [0.0, 0.0, 13.848], [0.0, 17.535, 13.848], [0.0, 4.384, 13.848], [2.278, 2.192, 13.848], [0.0, 8.768, 13.848], [2.278, 6.576, 13.848], [0.0, 13.151, 13.848], [2.278, 10.959, 13.848], [2.278, 15.343, 13.848], [2.278, 2.192, 11.599], [0.0, 0.0, 11.599], [2.278, 6.576, 11.599], [0.0, 4.384, 11.599], [2.278, 10.959, 11.599], [0.0, 8.768, 11.599], [2.278, 15.343, 11.599], [0.0, 13.151, 11.599], [0.0, 17.535, 11.599], [2.278, 0.0, 11.6], [2.278, 17.535, 11.6], [2.278, 4.384, 11.6], [0.0, 2.192, 11.6], [2.278, 8.768, 11.6], [0.0, 6.576, 11.6], [2.278, 13.151, 11.6], [0.0, 10.959, 11.6], [0.0, 15.343, 11.6], [0.0, 2.192, 9.368], [0.0, 19.727, 9.368], [0.0, 6.576, 9.368], [2.278, 4.384, 9.368], [0.0, 10.959, 9.368], [2.278, 8.768, 9.368], [0.0, 15.343, 9.368], [2.278, 13.151, 9.368], [2.278, 17.535, 9.368], [-2.278, 19.727, 9.349], [0.0, 17.535, 9.349], [0.0, 4.384, 9.349], [2.278, 2.192, 9.349], [0.0, 8.768, 9.349], [2.278, 6.576, 9.349], [0.0, 13.151, 9.349], [2.278, 10.959, 9.349], [2.278, 15.343, 9.349], [2.278, 2.192, 7.25], [0.0, 0.0, 7.25], [2.278, 6.576, 7.25], [0.0, 4.384, 7.25], [2.278, 10.959, 7.25], [0.0, 8.768, 7.25], [2.278, 15.343, 7.25], [0.0, 13.151, 7.25], [0.0, 17.535, 7.25], [2.278, 0.0, 7.073], [2.278, 17.535, 7.073], [2.278, 4.384, 7.073], [0.0, 2.192, 7.073], [2.278, 8.768, 7.073], [0.0, 6.576, 7.073], [2.278, 13.151, 7.073], [0.0, 10.959, 7.073], [0.0, 15.343, 7.073]]}}], "notes_on_the_results": {"notes": ["in the slab's own method the sheet's conduction edge lies at +0.04 eV from the Fermi level, so with 0.1 eV of smearing electrons enter that band and hold the Fermi level there; the electron barrier uses HSE06's edge with its spin–orbit shift, which lies at −0.62 eV from that one", "a negative electron barrier means that there is none, and its size is overstated, by up to 0.62 eV, since in the slab's own method, which has no spin–orbit coupling, that band begins to fill so much later"]}, "run_times": ["starting structure from the learned potential PET-MAD, 2 runs (87 to 105 atoms): 65 to 76 s each on 16 vCPUs (AMD EPYC).", "r²SCAN+rVV10 relaxation in our DFT code (87 atoms): 963 s on 16 vCPUs (AMD EPYC).", "r²SCAN+rVV10 single point in our DFT code, 2 runs (87 to 105 atoms): 169 to 182 s each on 60 vCPUs (AMD EPYC).", "r²SCAN+rVV10 single points on the whole and its two parts in our DFT code (87 atoms): 349 s on 16 vCPUs (AMD EPYC).", "r²SCAN+rVV10 relaxation in our DFT code (105 atoms): 786 s on 60 vCPUs (Intel Xeon).", "r²SCAN+rVV10 single points on the whole and its two parts in our DFT code (105 atoms): 211 s on 60 vCPUs (AMD EPYC).", "HSE06 run on the free sheet of PbI₂ for its spin–orbit shifts, without the coupling, started from r²SCAN, in our DFT code (3 atoms): 760 s on 16 vCPUs (Intel Xeon).", "HSE06 run on the free sheet of PbI₂ for its spin–orbit shifts, with the coupling, started from r²SCAN, in our DFT code (3 atoms): 3,174 s on 16 vCPUs (Intel Xeon)."]}